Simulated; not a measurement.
{"series": "Grain boundaries in Al (fcc): the misorientation of the (111) twin, on other planes through [1-10]", "what_changes": "the plane's inclination to (111)", "about": "These values are gathered from the members' own records, and the series may have further members that aren't given here. A pair of members is compared in the methods that have both. The methods disagree on it if two put it in opposite orders, each by more than any stated margin, and it's otherwise too close to tell if one is within that margin. Signs are counted likewise. A percentage is null where the mean size is within the margin. Agreement between methods doesn't show that they're right.", "quantities": [{"quantity": "the boundary's energy, in J/m²", "methods_and_checks": ["DFT at 0 K in the DFT code, on the lowest form that a search with potentials found, but for any that was set aside. r²SCAN relaxed it, and PBEsol and RPBE are single points, scaled to their own bulk volumes. The parted faces keep the boundary's repeat, with no larger reconstruction, and may keep part of the boundary. This sort missed its lab check, of clean boundaries in metals. The median of three of our higher-energy boundaries stood for a polycrystal. The energies were measured hot, and ours are at 0 K. Works of separation are unchecked."], "members": [{"member": "0.0°, Σ3 (111)[1-10] symmetric tilt boundary", "r²SCAN": 0.067, "PBEsol": 0.056, "RPBE": 0.054}, {"member": "19.5°, Σ3 (552)/(112)[1-10] asymmetric tilt boundary", "r²SCAN": 0.239, "PBEsol": 0.198, "RPBE": 0.177}, {"member": "22.0°, Σ3 (331)/(5 5 11)[1-10] asymmetric tilt boundary", "r²SCAN": 0.278, "PBEsol": 0.232, "RPBE": 0.207}, {"member": "25.2°, Σ3 (441)/(225)[1-10] asymmetric tilt boundary", "r²SCAN": 0.287, "PBEsol": 0.234, "RPBE": 0.208}, {"member": "29.5°, Σ3 (771)/(113)[1-10] asymmetric tilt boundary", "r²SCAN": 0.326, "PBEsol": 0.265, "RPBE": 0.238}, {"member": "35.3°, Σ3 (110)/(114)[1-10] asymmetric tilt boundary", "r²SCAN": 0.368, "PBEsol": 0.296, "RPBE": 0.265}, {"member": "38.9°, Σ3 (11 11 -1)/(115)[1-10] asymmetric tilt boundary", "r²SCAN": 0.386, "PBEsol": 0.312, "RPBE": 0.279}, {"member": "43.3°, Σ3 (55-1)/(117)[1-10] asymmetric tilt boundary", "r²SCAN": 0.411, "PBEsol": 0.333, "RPBE": 0.298}, {"member": "48.5°, Σ3 (33-1)/(1 1 13)[1-10] asymmetric tilt boundary", "note": "Few or none of the search's random starts led straight to this form, so a lower one may well exist. ", "r²SCAN": 0.44, "PBEsol": 0.357, "RPBE": 0.319}, {"member": "54.7°, Σ3 (22-1)/(001)[1-10] asymmetric tilt boundary", "r²SCAN": 0.469, "PBEsol": 0.38, "RPBE": 0.339}, {"member": "59.5°, Σ3 (11 11 -7)/(-1 -1 17)[1-10] asymmetric tilt boundary", "r²SCAN": 0.489, "PBEsol": 0.398, "RPBE": 0.356}, {"member": "62.1°, Σ3 (77-5)/(-1 -1 11)[1-10] asymmetric tilt boundary", "r²SCAN": 0.5, "PBEsol": 0.403, "RPBE": 0.359}, {"member": "64.8°, Σ3 (55-4)/(-1-18)[1-10] asymmetric tilt boundary", "r²SCAN": 0.505, "PBEsol": 0.416, "RPBE": 0.373}, {"member": "70.5°, Σ3 (11-1)/(-1-15)[1-10] asymmetric tilt boundary", "note": "With all its atoms free, the cleaved cell's thin grains or its second boundary changed, and r²SCAN's work of separation was 1.54 J/m². So the half of it around that boundary was held, which can leave the work a few per cent high.", "r²SCAN": 0.521, "PBEsol": 0.422, "RPBE": 0.377}, {"member": "76.7°, Σ3 (44-5)/(-2-27)[1-10] asymmetric tilt boundary", "r²SCAN": 0.516, "PBEsol": 0.421, "RPBE": 0.375}, {"member": "80.0°, Σ3 (55-7)/(-1-13)[1-10] asymmetric tilt boundary", "note": "A lower candidate was set aside, since its grains had distorted to their middles or its relaxation hadn't ended.", "r²SCAN": 0.518, "PBEsol": 0.42, "RPBE": 0.375}, {"member": "83.3°, Σ3 (7 7 -11)/(-5 -5 13)[1-10] asymmetric tilt boundary", "r²SCAN": 0.534, "PBEsol": 0.445, "RPBE": 0.395}, {"member": "90.0°, Σ3 (112)[1-10] symmetric tilt boundary", "r²SCAN": 0.508, "PBEsol": 0.426, "RPBE": 0.376}], "agreement": {"margin": 0.02, "all methods": {"on_each_member's_sign": {"agree": 18, "disagree": 0}, "on_each_pair's_order": {"agree": 123, "disagree": 0, "too_close_to_tell": 30}}, "PBEsol against r²SCAN": {"on_each_member's_sign": {"agree": 18, "disagree": 0}, "on_each_pair's_order": {"agree": 128, "disagree": 0, "too_close_to_tell": 25}, "mean_difference": -0.0749, "mean_absolute_difference_as_percent_of_the_mean_size": 18.3, "mean_absolute_difference_in_changes_between_members_as_percent_of_their_mean_size": 18.7}, "RPBE against r²SCAN": {"on_each_member's_sign": {"agree": 18, "disagree": 0}, "on_each_pair's_order": {"agree": 123, "disagree": 0, "too_close_to_tell": 30}, "mean_difference": -0.111, "mean_absolute_difference_as_percent_of_the_mean_size": 27.1, "mean_absolute_difference_in_changes_between_members_as_percent_of_their_mean_size": 27.8}}}, {"quantity": "the work of separation, in J/m²", "methods_and_checks": ["DFT at 0 K in the DFT code, on the lowest form that a search with potentials found, but for any that was set aside. r²SCAN relaxed it, and PBEsol and RPBE are single points, scaled to their own bulk volumes. The parted faces keep the boundary's repeat, with no larger reconstruction, and may keep part of the boundary. This sort missed its lab check, of clean boundaries in metals. The median of three of our higher-energy boundaries stood for a polycrystal. The energies were measured hot, and ours are at 0 K. Works of separation are unchecked."], "members": [{"member": "0.0°, Σ3 (111)[1-10] symmetric tilt boundary", "r²SCAN": 1.82, "PBEsol": 1.91, "RPBE": 1.47}, {"member": "19.5°, Σ3 (552)/(112)[1-10] asymmetric tilt boundary", "r²SCAN": 1.92, "PBEsol": 2.04, "RPBE": 1.56}, {"member": "22.0°, Σ3 (331)/(5 5 11)[1-10] asymmetric tilt boundary", "r²SCAN": 1.93, "PBEsol": 2.05, "RPBE": 1.58}, {"member": "25.2°, Σ3 (441)/(225)[1-10] asymmetric tilt boundary", "r²SCAN": 1.92, "PBEsol": 2.03, "RPBE": 1.56}, {"member": "29.5°, Σ3 (771)/(113)[1-10] asymmetric tilt boundary", "r²SCAN": 1.88, "PBEsol": 2.01, "RPBE": 1.54}, {"member": "35.3°, Σ3 (110)/(114)[1-10] asymmetric tilt boundary", "r²SCAN": 1.87, "PBEsol": 2.01, "RPBE": 1.54}, {"member": "38.9°, Σ3 (11 11 -1)/(115)[1-10] asymmetric tilt boundary", "r²SCAN": 1.85, "PBEsol": 1.99, "RPBE": 1.52}, {"member": "43.3°, Σ3 (55-1)/(117)[1-10] asymmetric tilt boundary", "r²SCAN": 1.84, "PBEsol": 1.98, "RPBE": 1.52}, {"member": "48.5°, Σ3 (33-1)/(1 1 13)[1-10] asymmetric tilt boundary", "note": "Few or none of the search's random starts led straight to this form, so a lower one may well exist. ", "r²SCAN": 1.86, "PBEsol": 1.99, "RPBE": 1.53}, {"member": "54.7°, Σ3 (22-1)/(001)[1-10] asymmetric tilt boundary", "r²SCAN": 1.67, "PBEsol": 1.82, "RPBE": 1.38}, {"member": "59.5°, Σ3 (11 11 -7)/(-1 -1 17)[1-10] asymmetric tilt boundary", "r²SCAN": 1.64, "PBEsol": 1.79, "RPBE": 1.36}, {"member": "62.1°, Σ3 (77-5)/(-1 -1 11)[1-10] asymmetric tilt boundary", "r²SCAN": 1.62, "PBEsol": 1.78, "RPBE": 1.35}, {"member": "64.8°, Σ3 (55-4)/(-1-18)[1-10] asymmetric tilt boundary", "r²SCAN": 1.59, "PBEsol": 1.75, "RPBE": 1.32}, {"member": "70.5°, Σ3 (11-1)/(-1-15)[1-10] asymmetric tilt boundary", "note": "With all its atoms free, the cleaved cell's thin grains or its second boundary changed, and r²SCAN's work of separation was 1.54 J/m². So the half of it around that boundary was held, which can leave the work a few per cent high.", "r²SCAN": 1.54, "PBEsol": 1.69, "RPBE": 1.26}, {"member": "76.7°, Σ3 (44-5)/(-2-27)[1-10] asymmetric tilt boundary", "r²SCAN": 1.59, "PBEsol": 1.76, "RPBE": 1.32}, {"member": "80.0°, Σ3 (55-7)/(-1-13)[1-10] asymmetric tilt boundary", "note": "A lower candidate was set aside, since its grains had distorted to their middles or its relaxation hadn't ended.", "r²SCAN": 1.59, "PBEsol": 1.76, "RPBE": 1.32}, {"member": "83.3°, Σ3 (7 7 -11)/(-5 -5 13)[1-10] asymmetric tilt boundary", "r²SCAN": 1.61, "PBEsol": 1.77, "RPBE": 1.33}, {"member": "90.0°, Σ3 (112)[1-10] symmetric tilt boundary", "r²SCAN": 1.65, "PBEsol": 1.8, "RPBE": 1.36}], "agreement": {"margin": 0.04, "all methods": {"on_each_member's_sign": {"agree": 18, "disagree": 0}, "on_each_pair's_order": {"agree": 101, "disagree": 0, "too_close_to_tell": 52}}, "PBEsol against r²SCAN": {"on_each_member's_sign": {"agree": 18, "disagree": 0}, "on_each_pair's_order": {"agree": 106, "disagree": 0, "too_close_to_tell": 47}, "mean_difference": 0.141, "mean_absolute_difference_as_percent_of_the_mean_size": 8.1, "mean_absolute_difference_in_changes_between_members_as_percent_of_their_mean_size": 15.0}, "RPBE against r²SCAN": {"on_each_member's_sign": {"agree": 18, "disagree": 0}, "on_each_pair's_order": {"agree": 101, "disagree": 0, "too_close_to_tell": 52}, "mean_difference": -0.309, "mean_absolute_difference_as_percent_of_the_mean_size": 17.7, "mean_absolute_difference_in_changes_between_members_as_percent_of_their_mean_size": 24.5}}}, {"quantity": "the excess volume, in Å³/Å²", "methods_and_checks": ["DFT at 0 K in the DFT code, on the lowest form that a search with potentials found, but for any that was set aside. r²SCAN relaxed it, and PBEsol and RPBE are single points, scaled to their own bulk volumes. The parted faces keep the boundary's repeat, with no larger reconstruction, and may keep part of the boundary. This sort missed its lab check, of clean boundaries in metals. The median of three of our higher-energy boundaries stood for a polycrystal. The energies were measured hot, and ours are at 0 K. Works of separation are unchecked."], "members": [{"member": "0.0°, Σ3 (111)[1-10] symmetric tilt boundary", "r²SCAN": 0.02}, {"member": "19.5°, Σ3 (552)/(112)[1-10] asymmetric tilt boundary", "r²SCAN": 0.19}, {"member": "22.0°, Σ3 (331)/(5 5 11)[1-10] asymmetric tilt boundary", "r²SCAN": 0.2}, {"member": "25.2°, Σ3 (441)/(225)[1-10] asymmetric tilt boundary", "r²SCAN": 0.21}, {"member": "29.5°, Σ3 (771)/(113)[1-10] asymmetric tilt boundary", "r²SCAN": 0.18}, {"member": "35.3°, Σ3 (110)/(114)[1-10] asymmetric tilt boundary", "r²SCAN": 0.24}, {"member": "38.9°, Σ3 (11 11 -1)/(115)[1-10] asymmetric tilt boundary", "r²SCAN": 0.23}, {"member": "43.3°, Σ3 (55-1)/(117)[1-10] asymmetric tilt boundary", "r²SCAN": 0.24}, {"member": "48.5°, Σ3 (33-1)/(1 1 13)[1-10] asymmetric tilt boundary", "note": "Few or none of the search's random starts led straight to this form, so a lower one may well exist. ", "r²SCAN": 0.27}, {"member": "54.7°, Σ3 (22-1)/(001)[1-10] asymmetric tilt boundary", "r²SCAN": 0.24}, {"member": "59.5°, Σ3 (11 11 -7)/(-1 -1 17)[1-10] asymmetric tilt boundary", "r²SCAN": 0.3}, {"member": "62.1°, Σ3 (77-5)/(-1 -1 11)[1-10] asymmetric tilt boundary", "r²SCAN": 0.29}, {"member": "64.8°, Σ3 (55-4)/(-1-18)[1-10] asymmetric tilt boundary", "r²SCAN": 0.3}, {"member": "70.5°, Σ3 (11-1)/(-1-15)[1-10] asymmetric tilt boundary", "note": "With all its atoms free, the cleaved cell's thin grains or its second boundary changed, and r²SCAN's work of separation was 1.54 J/m². So the half of it around that boundary was held, which can leave the work a few per cent high.", "r²SCAN": 0.32}, {"member": "76.7°, Σ3 (44-5)/(-2-27)[1-10] asymmetric tilt boundary", "r²SCAN": 0.31}, {"member": "80.0°, Σ3 (55-7)/(-1-13)[1-10] asymmetric tilt boundary", "note": "A lower candidate was set aside, since its grains had distorted to their middles or its relaxation hadn't ended.", "r²SCAN": 0.31}, {"member": "83.3°, Σ3 (7 7 -11)/(-5 -5 13)[1-10] asymmetric tilt boundary", "r²SCAN": 0.34}, {"member": "90.0°, Σ3 (112)[1-10] symmetric tilt boundary", "r²SCAN": 0.34}]}]}